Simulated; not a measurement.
{"formula": "Ge", "space_group": "Fd-3m", "property": "point defect", "of": {"defect": "Se on Ge's site"}, "method": {"name": "HSE06 supercell at one k-point, with the atoms relaxed from where r²SCAN left them after a search in PBEsol, and corrected for its size, with r²SCAN's changes of energy in a larger supercell of 128 atoms", "program": "VASP 6.6.1, with our DFT code for the band gap and the permittivities, our DFT code for the step to the valence-band top, and pydefect 0.10.1 for the correction", "known_error": "This sort of defect wasn't checked systematically, but donors' levels deeper than 0.1 eV were 0.3 eV from measured ones on average, and anion vacancies' 0.5 eV; those tests had no larger supercell and no relaxation in the hybrid. This method failed a later check on impurities in Ge, which was that check's only host with a gap under 1 eV. It missed 9 of 19 measured levels, and we allowed at most a fifth. With each missed one put at a band edge, it was off by 31% of the gap on average, and a guess of mid-gap by 24%. That leaves out 11 more, which it hadn't settled or hadn't been run for. Any check of this hybrid's levels against measurement, here or in the notes, used r²SCAN's step from the supercell's highest filled level to the valence-band top. None was repeated with the hybrid's own step, which is used here. That step is calculated in our DFT code, and is taken to be the same in VASP."}, "notes": ["Charges from +2 to 0 were calculated, in a supercell of 54 atoms whose images lie 12.0 Å apart. There, at one mean-value k-point, away from Γ, VASP relaxed eight defect structures with PBEsol, and then, with r²SCAN, the best at each charge that the defect held. A relaxation stops, often at its first step in the second functional, once it is predicted to gain under 4 meV more in the first or 8 meV in the second, and that gain is counted. One that runs out of steps may have up to 50 meV left. The size correction (after Kumagai and Oba) uses a static permittivity of 17.5. Across a direct gap of only 0.37 eV that permittivity may be too large, and so the correction too small.", "Only the nearest neighbours are listed, so longer bonds may be left out."], "caution": "Some of these results are doubtful; see the notes after them.", "structure": {"origin_choice": 2, "cell": {"a": 5.673}, "sites": [["Ge", "8a", 0.125, 0.125, 0.125]], "relaxed_in": "r²SCAN", "starting_structure": "a measured one from the Crystallography Open Database"}, "values": {"host_band_gap_eV": 0.77, "stable_charges": [2, 1, 0], "further_charges_may_be_stable": true, "transition_levels": [{"charges": "+2/+1", "above_valence_band_eV": 0.25, "below_conduction_band_eV": 0.52}, {"charges": "+1/0", "above_valence_band_eV": 0.59, "below_conduction_band_eV": 0.17}], "capture_of_a_carrier": {"charge_before": 2, "captures": "electron", "zero_phonon_line_eV": 0.52, "relaxation_energy_eV": 0.09, "mean_phonon_energy_meV": 24, "huang_rhys_factor": null, "classical_barrier_to_nonradiative_capture_eV": null, "emission_peak_if_radiative_eV": 0.43, "emission_width_at_300_K_eV": 0.17}}, "measured": ["Measured on Ge (Fd-3m): defect level above the valence band 0.22 eV (single crystal, for Se, Se+ level, double donor, Hall effect).", "Measured on Ge (Fd-3m): defect level below the conduction band 0.268 eV (for Se, double donor, neutral charge state, photoconductivity spectroscopy).", "Measured on Ge (Fd-3m): defect level below the conduction band 0.28 eV (for Se, 300 K, donor).", "Measured on Ge (Fd-3m): defect level below the conduction band 512.4 meV, or 0.5124 eV (for Se, double donor, singly ionised Se+ ground state A1)."], "ground_state": {"method": "r²SCAN", "program": "our DFT code", "energy_above_hull_meV_per_atom": 0, "magnetic_order": "none"}, "notes_on_the_results": {"notes": ["VASP then relaxed the perfect cell and three of the defect's structures in HSE06, on the same lattice. The perfect cell's atoms hardly moved. The valence-band top is the perfect cell's highest level, moved by HSE06's own step from its k-point to the true top, and the gap of 0.8 eV is HSE06's by our DFT code. The step from the perfect cell's highest filled level to the valence-band top is 0.30 eV, by two HSE06 runs in our DFT code on r²SCAN's structures: the perfect supercell at its one k-point, and the crystal's own cell on a k-mesh. Having only one k-point shifts that level, usually downwards through the exact exchange, and counting the step from it cancels that error.", "With r²SCAN, VASP also relaxed the states that are stable or nearly so in a larger supercell, of 128 atoms whose images lie 16.0 Å apart, and corrected them likewise. That changed their energies by −0.02 eV at +2, +0.05 eV at +1 and +0.06 eV at 0. HSE06 wasn't run in that cell, and its energies at those charges are given the same changes.", "As the Fermi level rises through the gap, the defect's charge goes from +2 to +1, then 0. (+2/+1) lies 0.25 eV above the valence-band top and 0.52 eV below the conduction-band bottom. (+1/0) lies 0.59 eV above the valence-band top and 0.17 eV below the conduction-band bottom. No negative state was found to be stable in the gap.", "Counting from the valence-band top, the study from r²SCAN's energies, in the same gap, has (+2/+1) at 0.12 eV; (+1/0) at 0.50 eV.", "At a charge of +2, it has 4 Ge at 2.60 Å, where Ge had 4 Ge at 2.46 Å. At a charge of +1, with one unpaired electron and 56% of the atoms' spin on two Ge and one Se, it has 4 Ge at 2.57 to 2.61 Å, where Ge had 4 Ge at 2.46 Å. At a charge of 0, it has 4 Ge at 2.54 to 2.60 Å, where Ge had 4 Ge at 2.46 Å.", "The defect's own relaxation in HSE06 gained 0.00 eV at +2, 0.00 eV at +1 and 0.01 eV at 0.", "At a charge of +2 the defect can capture an electron from the conduction-band bottom, which frees 0.52 eV. The atoms then move, by 1.7 amu^½ Å in mass-weighted distance, and give 0.09 eV to phonons, so the emission peaks at 0.43 eV. By the forces that set off that motion, the phonons' mean energy is 24 meV. That makes the band 0.11 eV wide at half its height in the cold, and 0.17 eV at 300 K. The classical barrier to capture and the Huang–Rhys factor are too sensitive to the small forces that were left on the initial structure to be given. Any error in HSE06's gap passes into these energies. Stiff modes rule the phonons' mean energy, so a Huang–Rhys factor made from it would be a lower bound. In our one test, HSE06 put the emission of C in GaN 0.6 eV too low.", "No run was made at a negative charge, since the search stops where PBEsol shows no level of the defect's own for more electrons, so such a state isn't ruled out. That near the valence-band top, and at so high a charge, (+2/+1) may not lie in the gap at all, given the error of the correction for the cell's size.", "The remaining notes are on the crystal's structure and ground state.", "In r²SCAN, a gap as narrow as this crystal's is often half the real one, or less."]}, "run_times": {"this_property": ["Our DFT code, r²SCAN single point (2 atoms, 6×6×6 k-mesh): 4 s on 4 vCPUs (Intel Xeon).", "Our DFT code, HSE06 single point with band energies (2 atoms, 7×7×7 k-mesh, bands at 3 k-points): 10 s on 16 vCPUs (AMD EPYC).", "Our DFT code, r²SCAN single point with band energies (2 atoms, 7×7×7 k-mesh, bands at 4 k-points): 5 s on 4 vCPUs (Intel Xeon).", "Our DFT code, r²SCAN DFPT Γ-point phonons, permittivity and Born charges with their ground state (2 atoms, 9×9×9 k-mesh, 9×9×9 k-mesh for the density and further k-points of its own for the field's response): 20 s on 4 vCPUs (Intel Xeon).", "pydefect, finite-size charge corrections, 11 runs: 2 to 3 s each on 4 vCPUs, summing to 23 s.", "Our DFT code, HSE06 single point of the perfect supercell for the step to the valence-band top (54 atoms, 1 k-point): 22 s on 16 vCPUs (Intel Xeon).", "Our DFT code, HSE06 single point with band edges for the step to the valence-band top (2 atoms, 576 k-points): 7 s on 16 vCPUs (Intel Xeon).", "Its runs, timed or not, include those on the perfect crystal, and the semilocal search for the defect's structures."]}}